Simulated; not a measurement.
{"formula": "Ti", "space_group": "P6_3/mmc", "property": "optical response and colour of a metal", "method": {"name": "r²SCAN", "program": "dft", "known_error": "In our tests on 21 metals, its reflectance near 633 nm missed the measured one by 4 percentage points in the median, but by 19 to 28 in copper, TiN and AuAl₂, and in an earlier test by 38 in VN."}, "notes": ["The spectrum is that of independent particles, without local fields or spin–orbit coupling. The free electrons' damping isn't calculated, but taken as 0.1 eV. The transitions between bands are smeared by 0.1 eV, and their lifetimes, which would smooth peaks and dips, are left out.", "A reflectance is a flat surface's at normal incidence, and the colour is that of its mirror reflection in daylight. They and ε are means over polarisations. The film is free-standing and has that mean ε, and the sunlight is AM1.5G. The sphere is far smaller than the wavelength, and a value for a range is a mean over photon energy. The dip is the lowest clear local minimum from 390 to 750 nm, and its place is only rough.", "These are the figures of the magnetic order that is given, and can change much with that order. The plasma energy and colour can be far off if the moments are false.", "The lowest plasmon is taken as the first energy at which ε₁ rises through zero with an ε₂ under 2, or under 5 if that zero is sharp. The strongest peak of energy loss can lie far higher.", "The remaining notes are on the crystal's structure and ground state.", "A crystal with this formula and space group has been made, but this one began from another, predicted structure, and needn't have the same arrangement of atoms."], "caution": "The crystal's structure or ground state is in some doubt; see the notes after the results.", "values": {"unscreened_plasma_energy_of_free_electrons_eV": 3.91, "least_unscreened_plasma_energy_over_polarisations_eV": 3.84, "polarisation_of_plasmon_and_onset": "none, as they are those of the mean ε", "lowest_plasmon_eV": 6.56, "interband_onset_eV": null, "reflectance_percent": {"450 nm": 54, "550 nm": 53, "633 nm": 55, "650 nm": 56}, "permittivity_at_633_nm": {"ε1": -0.05, "ε2": 21}, "dip_in_reflectance": {"wavelength_nm": 400, "reflectance_percent": 49}, "interband_ε2": {"0.5 eV": 64, "0.75 eV": 53, "1 eV": 46, "1.25 eV": 32, "1.5 eV": 24, "2 eV": 21, "3 eV": 15, "5 eV": 5.0}, "plasmonic_quality_−ε1/ε2_at_633_nm": 0.0, "colour_CIELAB": {"L*": 78, "a*": 1, "b*": 0, "C*": 1}, "sunlight_absorbed_by_an_opaque_piece_percent": 40, "daylight_through_a_10_nm_film_percent": 21, "width_of_hyperbolic_range_eV": 0.0, "absorption_of_a_small_sphere_in_water_um2_per_um3": {"400 to 700 nm": 14, "700 to 1350 nm": 4.8}, "mean_interband_ε2_from_800_to_2500_nm": 43}, "structure": {"cell": {"a": 2.93, "c": 9.382}, "sites": [["Ti", "2a", 0, 0, 0], ["Ti", "2c", "1/3", "2/3", 0.25]], "relaxed_in": "r²SCAN", "starting_structure": "a calculated one from the Alexandria database"}, "ground_state": {"method": "r²SCAN", "program": "dft", "energy_above_hull_meV_per_atom": 68, "magnetic_order": "ferrimagnetic", "kind_of_order_is_decided_in_this_method": false}, "notes_on_the_results": {"notes": ["The free electrons' plasma energy is 3.91 eV (3.9 across c and 3.8 along c). The mean ε₁ first rises through zero at 1.71 eV, but with an ε₂ of 23 that is too damped to count as a plasmon. The lowest zero that is sharp, or has little loss, is the plasmon at 6.56 eV. By axis, the lowest plasmons are: 6.56 eV (a zero at 1.35 eV is too damped) across c and 6.56 eV (a zero at 0.51 eV is too damped) along c.", "Up to 8 eV, the mean ε₂ of the transitions between bands has a local peak of 7.0 at 7.0 eV. It is already over 1 at 0.3 eV, the lowest energy that is looked at, so no onset is given. A clear window, in which it stays under 1 just above the plasmon, is looked for only where the plasmon lies under 5 eV.", "At 633 nm, by axis, ε is 1.4 + 23i across c and −3.0 + 18i along c.", "The absorption of a small sphere of it in water has no strong, clear peak between 0.5 and 5 eV, but rises to 69 μm² per μm³ by 5 eV. The sphere's plasmon needs ε₁ near −3.5 and a small ε₂.", "From 1.36 eV to 2.24 eV, ε₁ is negative for one polarisation and positive for another, and that is the widest of several such stretches. But to count as hyperbolic it has to be larger in size than ε₂ in both, and no such range is 0.05 eV wide. Within that stretch it comes nearest at 1.60 eV, where ε is 4.9 + 25i across c and −14 + 20i along c.", "The remaining notes are on the crystal's structure and ground state.", "The crystal lies 68 meV per atom above another structure of this formula, one from the Materials Project in space group P6/mmm.", "The magnetic order is undecided, since the lowest states are too close to rank with confidence. DFT often gives a metal weak moments that the real one lacks, so this one's may not be real."]}, "run_times": {"this_property": ["r²SCAN single point with independent-particle optics (4 atoms, 4,032 k-points, 42 empty bands, spin-polarised): 12 min on 4 vCPUs (AMD EPYC)."]}}